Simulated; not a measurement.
{"material": "Al₀.₈₁₂₅Ga₀.₁₈₇₅N/AlN on Al₀.₈₁₂₅Ga₀.₁₈₇₅N(0001)", "family": "junctions of wurtzite nitrides and oxides", "design": {"substrate": "Al0.8125Ga0.1875N", "face": "0001", "first": "Al0.8125Ga0.1875N", "second": "AlN"}, "junction": "Al₀.₈₁₂₅Ga₀.₁₈₇₅N/AlN on Al₀.₈₁₂₅Ga₀.₁₈₇₅N(0001)", "substrate": "Al0.8125Ga0.1875N", "face": "0001", "method": "VASP. Each layer is strained to the substrate's lattice and relaxed in r²SCAN+rVV10. Its band edges are HSE06's, plus the shift that spin–orbit coupling gives the valence edge in r²SCAN. A superlattice of the two, relaxed in r²SCAN, lines them up. An alloy's conduction edge is the centre of its lowest unfolded valley.", "check_against_measurements": {"summary": "Against ten measured wurtzite junctions, all with GaN or ZnO as one side, changes in the barrier for holes were worse than predicting none. That comes from ScAlN on GaN, which missed a second-hand value (Jin et al., 2020, as quoted by Lonergan et al., 2026) by 0.79 eV. Our DFT code gives the same barrier within 0.01, and the cause is unchecked. Scandium was left out of these rules after that was seen. The other nine missed by 0.07 on average, where their measured barriers average only 0.11 and none is over 0.25, so they miss the bar too. Of four barriers for electrons, two came out at about half the measured value, and one at over twice it. Larger barriers are unchecked, and the gaps weren't scored.", "properties": {"barrier for electrons": {"bar": "missed, with only four measured junctions against the six needed, which were 0.18 eV off on barriers that average 0.33", "least_change_taken_as_resolved": "0.35 eV"}, "barrier for holes": {"bar": "missed, with an error in a change of 0.25 eV, or 0.09 without one junction with scandium, where predicting no change has 0.17 and the bar is half of that", "least_change_taken_as_resolved": "0.35 eV"}}, "failed": {"barrier for holes, counting one junction with scandium, which was then left out of the family": "an error in a change of 0.25 eV, against a bar of 0.09 and 0.17 for predicting no change"}}, "limits": "The atoms are at rest and the interfaces abrupt. Each layer is taken as coherent and uniform, whether or not it could be grown so. This method's gaps are mostly too small, by up to about 0.3 eV in cubic III–V compounds, 0.5 in cubic II–VI ones and 0.9 in ZnO, so it can close a narrow gap that is really open. On this polar face the layers' polarisation gives them fields. The barriers are the steps at the interfaces, without those. An alloy's small cell can split its top valence bands without any strain, which lifts its valence edge. The small cell also mixes the valleys, so the conduction edge can lie 0.3 eV above the cell's lowest level, and is then uncertain by about 0.1. The line-up is the mean over two cuts of the alloy's cell, of which the first is shown.", "definition": "A barrier is the step in energy that a carrier meets in passing from the first layer into the second, as the mean of the superlattice's two interfaces. For electrons it is the second layer's conduction edge less the first's, and for holes the first layer's valence edge less the second's.", "barriers_eV": {"HSE06": {"electrons": 0.37, "holes": 0.073}, "HSE06 with spin–orbit coupling": {"electrons": 0.37, "holes": 0.074}}, "alignment_as_calculated": "of type I, with both carriers in the first layer, though its smaller barrier is near enough to zero for the method's error to change the type", "fields_along_0001_in_the_superlattices_layers_MV_per_cm": [-1.6, 1.4], "first_layer": {"material": "Al0.8125Ga0.1875N", "cell": "one special quasirandom structure of 32 atoms", "unstrained_a_by_Vegards_law_A": 3.117, "mean_strain_in_plane_percent": 0.0, "strain_along_growth_axis_percent": 0.1, "mean_tensile_stress_in_plane_GPa": 0.2, "mean_bond_lengths_A": {"Al–N": 1.89, "Ga–N": 1.941}, "band_gap_eV": {"HSE06": 5.088, "HSE06 with spin–orbit coupling": 5.086}, "HSE06_valleys_above_conduction_edge_eV": {"Γ": [0.0], "U": [1.02, 1.01, 1.01], "K": [1.25], "M": [1.87, 1.83, 1.83]}, "r2SCAN_splitting_of_top_two_valence_bands_by_strain_and_the_cells_low_symmetry_eV": 0.054, "structure_before_relaxing": {"cell_A": [[6.234, 0.0, 0.0], [-3.117, 5.399, 0.0], [0.0, 0.0, 10.02]], "symbols": ["Al", "N", "Al", "N", "Al", "N", "Al", "N", "Al", "N", "Al", "N", "Al", "N", "Ga", "N", "Ga", "N", "Al", "N", "Al", "N", "Al", "N", "Ga", "N", "Al", "N", "Al", "N", "Al", "N"], "positions_A": [[-0.0, 1.8, 1.252], [-0.0, 1.8, 3.131], [1.558, 0.9, 3.758], [1.558, 0.9, 0.626], [-0.0, 1.8, 6.262], [-0.0, 1.8, 8.141], [1.558, 0.9, 8.768], [1.558, 0.9, 5.636], [-1.558, 4.499, 1.252], [-1.558, 4.499, 3.131], [-0.0, 3.599, 3.758], [-0.0, 3.599, 0.626], [-1.558, 4.499, 6.262], [-1.558, 4.499, 8.141], [-0.0, 3.599, 8.768], [-0.0, 3.599, 5.636], [3.117, 1.8, 1.252], [3.117, 1.8, 3.131], [4.676, 0.9, 3.758], [4.676, 0.9, 0.626], [3.117, 1.8, 6.262], [3.117, 1.8, 8.141], [4.676, 0.9, 8.768], [4.676, 0.9, 5.636], [1.558, 4.499, 1.252], [1.558, 4.499, 3.131], [3.117, 3.599, 3.758], [3.117, 3.599, 0.626], [1.558, 4.499, 6.262], [1.558, 4.499, 8.141], [3.117, 3.599, 8.768], [3.117, 3.599, 5.636]]}, "structure_after_relaxing": {"cell_A": [[6.234, 0.0, 0.0], [-3.117, 5.399, 0.0], [0.0, 0.0, 10.03]], "symbols": ["Al", "N", "Al", "N", "Al", "N", "Al", "N", "Al", "N", "Al", "N", "Al", "N", "Ga", "N", "Ga", "N", "Al", "N", "Al", "N", "Al", "N", "Ga", "N", "Al", "N", "Al", "N", "Al", "N"], "positions_A": [[0.002, 1.794, 1.252], [-0.001, 1.796, 3.155], [1.555, 0.898, 3.758], [1.524, 0.88, 0.624], [0.001, 1.798, 6.245], [0.003, 1.761, 8.132], [1.556, 0.898, 8.751], [1.558, 0.9, 5.652], [-1.563, 4.503, 1.252], [-1.562, 4.5, 3.155], [-0.006, 3.596, 3.755], [-0.032, 3.58, 0.683], [-1.559, 4.501, 6.245], [-1.59, 4.521, 8.132], [-0.003, 3.598, 8.757], [-0.003, 3.597, 5.656], [3.118, 1.8, 1.244], [3.118, 1.8, 3.204], [4.679, 0.904, 3.771], [4.711, 0.92, 0.6], [3.115, 1.798, 6.253], [3.113, 1.797, 8.158], [4.677, 0.901, 8.737], [4.675, 0.903, 5.663], [1.567, 4.504, 1.258], [1.562, 4.501, 3.215], [3.123, 3.6, 3.771], [3.152, 3.62, 0.6], [1.558, 4.499, 6.241], [1.589, 4.516, 8.136], [3.119, 3.6, 8.737], [3.119, 3.597, 5.663]]}}, "second_layer": {"material": "AlN", "cell": "four atoms", "unstrained_a_by_Vegards_law_A": 3.102, "mean_strain_in_plane_percent": 0.48, "strain_along_growth_axis_percent": -0.28, "mean_tensile_stress_in_plane_GPa": 2.3, "mean_bond_lengths_A": {"Al–N": 1.893}, "band_gap_eV": {"HSE06": 5.531, "HSE06 with spin–orbit coupling": 5.531}, "HSE06_valleys_above_conduction_edge_eV": {"Γ": [-0.0], "U": [0.74, 0.74, 0.74], "K": [0.81], "M": [1.56, 1.56, 1.56]}, "r2SCAN_splitting_of_top_two_valence_bands_eV": 0.286, "structure_before_relaxing": {"cell_A": [[3.117, 0.0, 0.0], [-1.558, 2.699, 0.0], [0.0, 0.0, 4.956]], "symbols": ["Al", "N", "Al", "N"], "positions_A": [[-0.0, 1.8, 1.239], [-0.0, 1.8, 3.097], [1.558, 0.9, 3.717], [1.558, 0.9, 0.619]]}, "structure_after_relaxing": {"cell_A": [[3.117, 0.0, 0.0], [-1.558, 2.699, 0.0], [0.0, 0.0, 4.956]], "symbols": ["Al", "N", "Al", "N"], "positions_A": [[0.0, 1.8, 1.219], [-0.0, 1.8, 3.118], [1.558, 0.9, 3.697], [1.558, 0.9, 0.639]]}}, "superlattice_before_relaxing": {"cell_A": [[6.234, 0.0, 0.0], [-3.117, 5.399, 0.0], [0.0, 0.0, 29.914]], "symbols": ["Al", "N", "Al", "N", "Al", "N", "Al", "N", "Al", "N", "Al", "N", "Al", "N", "Ga", "N", "Ga", "N", "Al", "N", "Al", "N", "Al", "N", "Ga", "N", "Al", "N", "Al", "N", "Al", "N", "Al", "N", "Al", "N", "Al", "N", "Al", "N", "Ga", "N", "Al", "N", "Ga", "N", "Al", "N", "Al", "N", "Al", "N", "Al", "N", "Al", "N", "Al", "N", "Al", "N", "Al", "N", "Al", "N", "Al", "N", "Al", "N", "Al", "N", "Al", "N", "Al", "N", "Al", "N", "Al", "N", "Al", "N", "Al", "N", "Al", "N", "Al", "N", "Al", "N", "Al", "N", "Al", "N", "Al", "N", "Al", "N"], "positions_A": [[0.002, 1.794, 1.252], [-0.001, 1.796, 3.155], [1.555, 0.898, 3.758], [1.524, 0.88, 0.624], [0.001, 1.798, 6.245], [0.003, 1.761, 8.132], [1.556, 0.898, 8.751], [1.558, 0.9, 5.652], [-1.563, 4.503, 1.252], [-1.562, 4.5, 3.155], [-0.006, 3.596, 3.755], [-0.032, 3.58, 0.683], [-1.559, 4.501, 6.245], [-1.59, 4.521, 8.132], [-0.003, 3.598, 8.757], [-0.003, 3.597, 5.656], [3.118, 1.8, 1.244], [3.118, 1.8, 3.204], [4.679, 0.904, 3.771], [4.711, 0.92, 0.6], [3.115, 1.798, 6.253], [3.113, 1.797, 8.158], [4.677, 0.901, 8.737], [4.675, 0.903, 5.663], [1.567, 4.504, 1.258], [1.562, 4.501, 3.215], [3.123, 3.6, 3.771], [3.152, 3.62, 0.6], [1.558, 4.499, 6.241], [1.589, 4.516, 8.136], [3.119, 3.6, 8.737], [3.119, 3.597, 5.663], [0.002, 1.794, 11.282], [-0.001, 1.796, 13.185], [1.555, 0.898, 13.789], [1.524, 0.88, 10.654], [-1.563, 4.503, 11.282], [-1.562, 4.5, 13.185], [-0.006, 3.596, 13.785], [-0.032, 3.58, 10.713], [3.118, 1.8, 11.274], [3.118, 1.8, 13.234], [4.679, 0.904, 13.802], [4.711, 0.92, 10.63], [1.567, 4.504, 11.289], [1.562, 4.501, 13.245], [3.123, 3.6, 13.802], [3.152, 3.62, 10.63], [0.0, 1.8, 16.265], [0.0, 1.8, 18.163], [1.558, 0.9, 18.743], [1.558, 0.9, 15.685], [0.0, 1.8, 21.221], [0.0, 1.8, 23.119], [1.558, 0.9, 23.699], [1.558, 0.9, 20.641], [0.0, 1.8, 26.177], [0.0, 1.8, 28.076], [1.558, 0.9, 28.655], [1.558, 0.9, 25.597], [-1.558, 4.499, 16.265], [-1.558, 4.499, 18.163], [-0.0, 3.599, 18.743], [-0.0, 3.599, 15.685], [-1.558, 4.499, 21.221], [-1.558, 4.499, 23.119], [-0.0, 3.599, 23.699], [-0.0, 3.599, 20.641], [-1.558, 4.499, 26.177], [-1.558, 4.499, 28.076], [-0.0, 3.599, 28.655], [-0.0, 3.599, 25.597], [3.117, 1.8, 16.265], [3.117, 1.8, 18.163], [4.676, 0.9, 18.743], [4.676, 0.9, 15.685], [3.117, 1.8, 21.221], [3.117, 1.8, 23.119], [4.676, 0.9, 23.699], [4.676, 0.9, 20.641], [3.117, 1.8, 26.177], [3.117, 1.8, 28.076], [4.676, 0.9, 28.655], [4.676, 0.9, 25.597], [1.558, 4.499, 16.265], [1.558, 4.499, 18.163], [3.117, 3.599, 18.743], [3.117, 3.599, 15.685], [1.558, 4.499, 21.221], [1.558, 4.499, 23.119], [3.117, 3.599, 23.699], [3.117, 3.599, 20.641], [1.558, 4.499, 26.177], [1.558, 4.499, 28.076], [3.117, 3.599, 28.655], [3.117, 3.599, 25.597]]}, "superlattice_after_relaxing": {"cell_A": [[6.234, 0.0, 0.0], [-3.117, 5.399, 0.0], [0.0, 0.0, 29.914]], "symbols": ["Al", "N", "Al", "N", "Al", "N", "Al", "N", "Al", "N", "Al", "N", "Al", "N", "Ga", "N", "Ga", "N", "Al", "N", "Al", "N", "Al", "N", "Ga", "N", "Al", "N", "Al", "N", "Al", "N", "Al", "N", "Al", "N", "Al", "N", "Al", "N", "Ga", "N", "Al", "N", "Ga", "N", "Al", "N", "Al", "N", "Al", "N", "Al", "N", "Al", "N", "Al", "N", "Al", "N", "Al", "N", "Al", "N", "Al", "N", "Al", "N", "Al", "N", "Al", "N", "Al", "N", "Al", "N", "Al", "N", "Al", "N", "Al", "N", "Al", "N", "Al", "N", "Al", "N", "Al", "N", "Al", "N", "Al", "N", "Al", "N"], "positions_A": [[0.0, 1.8, 1.254], [-0.001, 1.8, 3.16], [1.554, 0.897, 3.76], [1.523, 0.879, 0.643], [0.002, 1.797, 6.245], [0.004, 1.761, 8.134], [1.558, 0.899, 8.748], [1.558, 0.9, 5.656], [-1.558, 4.499, 1.254], [-1.559, 4.498, 3.16], [-0.006, 3.596, 3.764], [-0.036, 3.578, 0.644], [-1.559, 4.502, 6.245], [-1.589, 4.522, 8.134], [-0.002, 3.598, 8.754], [-0.003, 3.598, 5.664], [3.116, 1.799, 1.259], [3.118, 1.8, 3.217], [4.68, 0.904, 3.773], [4.709, 0.919, 0.623], [3.115, 1.799, 6.251], [3.115, 1.798, 8.158], [4.678, 0.902, 8.735], [4.676, 0.903, 5.667], [1.557, 4.498, 1.261], [1.559, 4.499, 3.222], [3.123, 3.601, 3.773], [3.15, 3.619, 0.623], [1.56, 4.5, 6.242], [1.591, 4.518, 8.138], [3.12, 3.6, 8.735], [3.12, 3.598, 5.667], [0.004, 1.794, 11.278], [0.001, 1.796, 13.182], [1.555, 0.898, 13.785], [1.527, 0.881, 10.654], [-1.561, 4.505, 11.278], [-1.561, 4.502, 13.182], [-0.005, 3.596, 13.778], [-0.031, 3.581, 10.714], [3.12, 1.801, 11.274], [3.119, 1.801, 13.237], [4.683, 0.905, 13.797], [4.713, 0.922, 10.63], [1.569, 4.505, 11.284], [1.563, 4.502, 13.244], [3.125, 3.603, 13.797], [3.155, 3.62, 10.63], [0.001, 1.801, 16.27], [0.001, 1.8, 18.163], [1.559, 0.9, 18.746], [1.557, 0.899, 15.682], [-0.001, 1.799, 21.221], [-0.001, 1.799, 23.116], [1.558, 0.899, 23.697], [1.558, 0.9, 20.64], [-0.0, 1.8, 26.173], [0.0, 1.8, 28.066], [1.554, 0.897, 28.656], [1.557, 0.899, 25.591], [-1.557, 4.499, 16.27], [-1.557, 4.499, 18.163], [0.001, 3.6, 18.746], [-0.003, 3.598, 15.678], [-1.559, 4.498, 21.221], [-1.56, 4.498, 23.116], [-0.001, 3.599, 23.697], [-0.0, 3.599, 20.64], [-1.559, 4.499, 26.173], [-1.558, 4.499, 28.066], [-0.005, 3.596, 28.656], [-0.001, 3.599, 25.59], [3.117, 1.8, 16.266], [3.116, 1.799, 18.161], [4.675, 0.899, 18.743], [4.679, 0.903, 15.69], [3.117, 1.8, 21.222], [3.116, 1.799, 23.116], [4.674, 0.899, 23.7], [4.675, 0.899, 20.638], [3.114, 1.798, 26.178], [3.113, 1.797, 28.074], [4.677, 0.9, 28.648], [4.674, 0.899, 25.595], [1.558, 4.499, 16.263], [1.558, 4.499, 18.159], [3.116, 3.599, 18.743], [3.121, 3.601, 15.69], [1.558, 4.499, 21.222], [1.558, 4.499, 23.116], [3.116, 3.599, 23.7], [3.116, 3.599, 20.638], [1.556, 4.497, 26.177], [1.554, 4.496, 28.074], [3.118, 3.6, 28.648], [3.115, 3.598, 25.595]]}, "run_times": ["r²SCAN+rVV10 relaxation of a strained layer in VASP, 2 runs (4 to 32 atoms): 79 to 763 s each on 16 vCPUs (AMD EPYC, Intel Xeon).", "r²SCAN and HSE06 levels of a strained layer in VASP, 2 runs (4 to 32 atoms): 89 to 1,240 s each on 16 vCPUs (AMD EPYC).", "r²SCAN levels of a strained layer, without and with spin–orbit coupling, in VASP, 2 runs (4 to 32 atoms): 29 to 383 s each on 16 vCPUs (AMD EPYC).", "r²SCAN relaxation of the superlattice in VASP, 2 runs (96 atoms): 497 to 1,348 s each on 60 vCPUs (AMD EPYC, Intel Xeon)."]}